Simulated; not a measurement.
{"formula": "SrLa2Se4", "space_group": "Cmcm", "property": "Bader charges", "method": {"name": "r²SCAN+rVV10, with Bader's analysis of the density", "program": "our DFT code", "known_error": "In our tests on over 100 crystals, our DFT code's and VASP's mean charges of an element differed by 0.01 e in the median, and by about 0.3 e at most, in perchlorates, where our DFT code's match a calculation with all the electrons."}, "notes": ["A Bader charge is not an oxidation state: in a salt it's usually smaller, and in an alloy it also counts how the atoms share the space.", "Our own script averages the atoms' charges, and gives any maximum of the density on a bond between two like atoms of a non-metal or metalloid to those atoms.", "The remaining notes are on the crystal's structure and ground state.", "The gap in r²SCAN+rVV10 is typically 20 to 30% too narrow, by our tests."], "caution": "The crystal's structure or ground state is in some doubt; see the notes after the results.", "values": {"mean_charges_e": {"Sr": 1.55, "La": 1.85, "Se": -1.31}, "mean_basin_volumes_Å3": {"Sr": 20.5, "La": 22.1, "Se": 38.4}}, "structure": {"cell": {"a": 4.286, "b": 14.215, "c": 14.335}, "sites": [["Sr", "4c", 0, 0.1145, 0.25], ["La", "8f", 0, 0.3663, 0.0714], ["Se", "4a", 0, 0, 0], ["Se", "4c", 0, 0.463, 0.25], ["Se", "8f", 0, 0.2723, 0.6192]], "relaxed_in": "r²SCAN+rVV10", "starting_structure": "a calculated one from the Alexandria database"}, "ground_state": {"method": "r²SCAN+rVV10", "program": "our DFT code", "energy_above_hull_meV_per_atom": 82, "magnetic_order": "none"}, "notes_on_the_results": {"notes": ["The remaining notes are on the crystal's structure and ground state.", "The crystal lies 82 meV per atom above another structure of this formula, one from the Materials Project in space group I-42d."]}, "run_times": {"this_property": ["Our DFT code, r²SCAN+rVV10 single point with Bader charges (14 atoms, 96 k-points): 53 s on 4 vCPUs (AMD EPYC)."]}}